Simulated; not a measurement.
{"formula": "Rb3In(IO3)6", "space_group": "P-1", "property": "band gap", "method": {"name": "HSE06, without phonons or spin–orbit coupling, but for the values that name the coupling", "program": "dft"}, "notes": ["HSE06's band edges were sought on its k-mesh, at points where the ground state's bands lie at or near their edges, and where its own levels pointed to a narrower gap. So a place that symmetry doesn't fix is usually taken from those bands, and is only rough.", "The change that spin–orbit coupling makes to the gap is from HSE06 made self-consistent with it.", "Coordinates of k are in the reciprocal axes of the conventional cell."], "values": {"band_gap_eV": 4.21, "gap_type": "indirect", "valence_top_at": "zone-boundary point k = (0, 0, 0.5)", "conduction_bottom_at": "near k = (0.59, 0.4, 0.33)", "least_direct_gap_eV": 4.38, "least_direct_gap_at": "zone-boundary point k = (0, 0, 0.5)", "band_gap_with_spin_orbit_eV": 4.16, "least_direct_gap_with_spin_orbit_eV": 4.33}, "structure": {"cell": {"a": 7.091, "b": 7.096, "c": 10.756, "alpha": 88.06, "beta": 71.72, "gamma": 72.76}, "sites": [["Rb", "1a", 0, 0, 0], ["Rb", "2i", 0.1657, 0.0216, 0.6031], ["In", "1e", 0.5, 0.5, 0], ["I", "2i", 0.032, 0.5247, 0.8105], ["I", "2i", 0.4102, 0.4499, 0.3633], ["I", "2i", 0.4413, 0.9627, 0.1901], ["O", "2i", 0.0408, 0.5515, 0.3214], ["O", "2i", 0.0758, 0.2093, 0.1847], ["O", "2i", 0.1686, 0.5401, 0.0504], ["O", "2i", 0.2923, 0.1505, 0.8134], ["O", "2i", 0.3048, 0.8471, 0.3265], ["O", "2i", 0.3389, 0.5668, 0.6151], ["O", "2i", 0.4062, 0.2007, 0.3987], ["O", "2i", 0.4283, 0.8163, 0.0548], ["O", "2i", 0.4732, 0.6026, 0.8157]], "relaxed_in": "r²SCAN", "starting_structure": "a calculated one from the Materials Project"}, "ground_state": {"method": "r²SCAN", "program": "dft", "energy_above_hull_meV_per_atom": 0, "band_gap_eV": 3.38, "band_gap_with_spin_orbit_eV": 3.34, "magnetic_order": "none"}, "notes_on_the_results": {"on_the_method": {"known_error": "In our tests on crystals other than halides to which it gave 4 to 6 eV, HSE06 missed 14 measured band gaps by 0.4 eV on average, nearly always too narrow, and 28 edges of absorption by as much, either way."}}, "run_times": {"this_property": ["HSE06 single point with band energies, 2 runs (28 atoms, 12 k-points): 43 s (bands at 2 k-points) and 52 s (bands at 8 k-points) on 16 vCPUs (AMD EPYC).", "HSE06+SOC single point with band energies (28 atoms, 12 k-points, bands at 2 k-points): 2.7 min on 32 vCPUs (AMD EPYC).", "Together these used 1.9 vCPU-hours."]}}